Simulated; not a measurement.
{"formula": "Fe3Rh3Pt2", "space_group": "Pmmm", "property": "magnetic ground state among collinear orders", "method": {"name": "r²SCAN", "program": "dft", "known_error": "On metals of V to Ni other than oxides and halides in our tests, it told rightly whether a magnet has a net moment or is an antiferromagnet in 82 of 96, made strong magnets' net moments 14% too large on average, and gave moments to 13 of 22 that have no magnetic order. Its competing phases and elements may have used any of our builds. Put on one zero, their energies agreed within 0.13 meV per atom in nine of ten, but about one magnetic run in fifty ended in another state."}, "notes": ["The moments are spins alone, and a site's is that within a sphere whose radius is about 0.4 of its atom's shortest bond.", "A label such as Fe1 counts that element's sites, in the structure's order.", "The values with spin–orbit coupling rest on a further run, with no atom moved and the spins started along c. All the others leave it out.", "The polarisation is averaged over about 0.1 eV.", "Moments that are too large can reverse the polarisation's sign, as they do in iron.", "r²SCAN puts the magnetic metals Cr, Fe and Co too low in energy beside many of their compounds, so one that has been made can seem unstable, most of all where that element is among its competing phases.", "In our tests r²SCAN made most magnetic metals' net moments too large, a few by over half. A weak moment can be several times too large, and even a large one may not be real."], "caution": "Some of these results are doubtful; see the notes after them.", "values": {"magnetic_order": "ferrimagnetic", "kind_of_order_is_decided_in_this_method": true, "net_moment_μB_per_formula_unit": 3.21, "magnetisation_T": 0.34, "site_moments_μB": {"Fe1": -3.37, "Fe2": 3.45, "Fe3": 3.23, "Rh1": -0.14, "Rh2": 0.06, "Pt": 0.03}, "spin_polarisation_at_fermi_level_percent": 7, "with_spin_orbit": {"sizes_of_spin_moments_μB": {"Fe": {"from": 3.22, "to": 3.44}}, "net_spin_moment_μB_per_formula_unit": 3.35}, "without_it_on_the_same_k_points": {"sizes_of_spin_moments_μB": {"Fe": {"from": 3.24, "to": 3.45}}, "net_spin_moment_μB_per_formula_unit": 3.32}, "list_of_orders": [{"order": "parallel spins", "energy_meV_per_magnetic_atom": 0}, {"order": "the ground state's order (spins opposed in all of the Fe1–Fe3 pairs at 2.71 Å and all of the Fe1–Fe2 pairs at 3.74 Å)", "energy_meV_per_magnetic_atom": 2.0}, {"order": "spins opposed in none of the Fe1–Fe3 pairs at 2.71 Å and half of the Fe1–Fe2 pairs at 3.74 Å", "energy_meV_per_magnetic_atom": 9.3}]}, "structure": {"cell": {"a": 3.859, "b": 3.873, "c": 7.326}, "sites": [["Fe", "1a", 0, 0, 0], ["Fe", "1c", 0, 0, 0.5], ["Fe", "1f", 0.5, 0.5, 0], ["Rh", "1h", 0.5, 0.5, 0.5], ["Rh", "2s", 0.5, 0, 0.2398], ["Pt", "2r", 0, 0.5, 0.2431]], "relaxed_in": "r²SCAN", "starting_structure": "a calculated one from the Alexandria database"}, "ground_state": {"method": "r²SCAN", "program": "dft", "energy_above_hull_meV_per_atom": 41}, "notes_on_the_results": {"notes": ["By their coarse meshes of k-points, the list's energies can be several meV off.", "Spins are opposed in all of the Fe1–Fe3 pairs at 2.73 Å and in all of the Fe1–Fe2 pairs at 3.66 Å.", "This is the lowest state found from 17 collinear starts. The list's distances and energies, per Fe, are from rougher runs with fewer k-points, on the structure relaxed from parallel spins. With the two compared states relaxed and with the full k-points, this state lies 12.3 meV per Fe below parallel spins. The list leaves out further states, from +19.7 up.", "This order ends lower than in the list, after a relaxation that strains the crystal by up to 2.0% and shifts atoms by up to 0.04 Å."]}}